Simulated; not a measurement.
{"step": "CH2NH2* → CH2* + NH2*", "face": "RhAl(110)", "about": "Part of a network of reactions for the thermal atomic layer deposition of RhAl on itself. The slab was cut from the crystal at rev-vdW-DF2's lattice (a = 2.990 Å), and is 6.4 Å thick, with its lowest 50% of atoms held and Al and Rh outermost. In rev-vdW-DF2 it had the lowest surface energy of 8 endings of 5 low-index faces that aren't polar, each in its smallest cell, at chemical potentials midway between those of the film's equilibria with its two neighbouring solids. In rev-vdW-DF2's tests of this slab with Cl, CO and an adatom, a finer k-mesh than the energies' moved an energy of adsorption by up to 0.04 eV (2.3%), a wider cell (where the site was the same) by 0.009 eV (0.5%), and more held layers by 0.06 eV (3.7%), where the percentages are of those energies' mean size.", "method": "Plane-wave PAW DFT in our DFT code. rev-vdW-DF2 made the structures and vibrations, from starts that learned potentials proposed, and r²SCAN+rVV10, optB88-vdW and RPBE are single points on those structures. optB88-vdW is close kin to rev-vdW-DF2, so their agreement shows little, and RPBE has no dispersion, so it binds large fragments too weakly. A star marks what is adsorbed. Each fragment is alone in its cell on a clean face, where a film that grows is crowded and rough. Energies are electronic, with no zero-point energy unless they say so. The slab is Al32Rh32, with its lowest 32 atoms held, in a cell of 1.01 nm² by 22.5 Å, with a dipole correction. Its k-mesh is 2×2 shifted for structures and 3×3 for energies, which are extrapolated from a Gaussian smearing of 0.2 eV. Each energy had a search for lower electronic states. rev-vdW-DF2's also tested for a magnet, and the other methods have spin only where it found one. Wavenumbers are with the slab held still, so by the reduced mass the stretch of a bond to one of its atoms is too low, by up to about half where that atom is much the lighter. Reactants and products are each at their lowest found, and apart, from runs that aren't among those timed here. Atoms count as bonded within 1.22 times the sum of their covalent radii plus 0.1 Å, and hollows of different stacking aren't told apart.", "search": "The learned potential PET-MAD began 18 scans and 40 guesses with the bonds half made, and refined the lowest, which it also tried at 24 other places. Another learned potential climbed from 32 copies of the lowest tops. DFT tried 2 of the lowest paths, and a lower one may exist. Moves between sites and conformers are taken to be faster than the step. One calculator jumped between all these structures, which is the likely cause of any warning on its trajectory's energy.", "known_errors": ["Against 15 barriers of small molecules on Ru, Rh, Ir and NiAl, derived from measurements (three are those of functionals that match molecular beams, one of them RPBE), the mean absolute error was 0.41 eV (46% of the mean size) in rev-vdW-DF2, 0.50 (55%) in r²SCAN+rVV10, 0.35 (39%) in optB88-vdW and 0.16 (18%) in RPBE. On average rev-vdW-DF2 put the 7 from the gas 0.56 eV (77%) too low, the 5 splittings on the surface 0.29 eV (31%) too low and the 3 recombinations 0.28 eV (22%) too high. In rev-vdW-DF2, 29 differences between them of over 0.2 eV (0.87 on average) were 58% off, and 86% had the right sign. So rev-vdW-DF2 missed our pass mark (0.2 eV and 25%, with differences under 50% off and 85% right in sign). RPBE met it. Trends between faces are barely tested. No measured case had a halogen, a precursor or a large ligand, or was on Mo or a silicide.", "A random 162 steps were searched again on PET-MAD alone, about three times as hard and from another seed. In rev-vdW-DF2 its top was over 0.1 eV lower (about 14% of a typical barrier) in 24, and that much higher in 11. Only 10 of the lower ones were converged saddles that lead to the products, and those were at most 0.5 eV lower.", "As a test of the program alone, VASP made r²SCAN+rVV10 single points on the same structures for 1099 steps of smaller fragments without spin. Its barriers differed from our DFT code's by a mean 0.004 eV (0.6% of their mean size), and by at most 0.03."], "outcome": "The top is a saddle that was converged on DFT's forces, with a negative curvature along its mode. DFT relaxations from its two sides gave the structures before and after it. Those could stop at 0.05 eV/Å, so either may be a shelf and no true minimum.", "top_above_the_reactants_eV": {"rev-vdW-DF2": 1.2, "r²SCAN+rVV10": 1.2, "optB88-vdW": 1.16, "RPBE": 1.23, "range": "0.07 eV, 6% of their mean size (0.04 eV without RPBE)"}, "reaction_energy_eV": {"rev-vdW-DF2": 0.15, "r²SCAN+rVV10": 0.07, "optB88-vdW": 0.17, "RPBE": 0.27, "range": "0.20 eV, 121% of their mean size (0.10 eV without RPBE)", "signs": "agree"}, "rates": {"about": "By transition-state theory, at kT/h over the highest in free energy of the top and the two sides, with no tunnelling, diffusion or count of equivalent paths. Where two fragments meet, a constant is per site, and is to be multiplied by both coverages. The adsorbate's atoms vibrate harmonically on a rigid slab, with imaginary modes and those under 50 cm⁻¹ raised to that, which understates the entropy of what is loosely bound.", "°C": [200, 300, 400], "forward": {"rev-vdW-DF2_zero_point_change_to_the_top_eV": -0.15, "rev-vdW-DF2_prefactor_over_the_top_at_300_°C_per_s": "1.2e+13", "log10_rate_constant_per_s": {"rev-vdW-DF2": [1.8, 3.8, 5.3], "r²SCAN+rVV10": [1.8, 3.9, 5.3], "optB88-vdW": [2.2, 4.2, 5.6], "RPBE": [1.5, 3.6, 5.1], "range": [0.7, 0.6, 0.5], "range_without_RPBE": [0.4, 0.4, 0.3]}}, "backward": {"rev-vdW-DF2_zero_point_change_to_the_top_eV": -0.01, "rev-vdW-DF2_prefactor_over_the_top_at_300_°C_per_s": "2.0e+13", "log10_rate_constant_per_s": {"rev-vdW-DF2": [2.2, 4.2, 5.6], "r²SCAN+rVV10": [1.4, 3.5, 5.0], "optB88-vdW": [2.8, 4.7, 6.0], "RPBE": [3.2, 5.0, 6.3], "range": [1.8, 1.5, 1.3], "range_without_RPBE": [1.4, 1.2, 1.0]}}}, "in_rev-vdW-DF2": {"apart": {"CH2NH2*": "C to 1 Rh; N to 1 Al", "CH2*": "C to 1 Al and 2 Rh", "NH2*": "N to 1 Al and 1 Rh"}, "along_the_path": {"before": {"eV_against_the_top_on_the_structures_mesh": -1.25, "parting_C1–N4_Å": 1.51, "bonded": "C to 1 Rh; N to 1 Al"}, "top": {"eV_against_the_top_on_the_structures_mesh": 0.0, "parting_C1–N4_Å": 2.42, "bonded": "C to 1 Rh; N to 1 Al"}, "after": {"eV_against_the_top_on_the_structures_mesh": -1.04, "parting_C1–N4_Å": 3.78, "bonded": "C to 1 Al and 2 Rh; N to 1 Al and 1 Rh"}}, "at_the_top": {"bonds_to_the_slab_Å": {"C1–Rh(s)": [1.97], "N4–Al(s)": [1.88]}, "own_bonds_Å": {"C1–H2": 1.1, "C1–H3": 1.1, "N4–H5": 1.02, "N4–H6": 1.02}, "bader_charge_e": -0.72, "bader_charges_e": {"C1": -0.23, "H2": 0.03, "H3": 0.04, "N4": -1.29, "H5": 0.36, "H6": 0.36}, "work_function_eV": {"clean": 5.05, "with_it": 4.39}, "d_band_centre_of_the_bonded_atoms_when_clean_eV": -1.61, "largest_move_of_a_slab_atom_Å": 0.16, "wavenumbers_cm-1": "240i 113 141 163 465 496 524 570 578 584 699 893 1353 1486 2973 3056 3367 3474", "structure_Å": "C1 0.00 0.00 1.82; H2 -0.03 0.90 2.46; H3 -0.12 -0.91 2.42; N4 -2.41 0.12 1.88; H5 -2.57 0.99 2.40; H6 -2.72 -0.68 2.45; Rh(s) 0.66 -0.02 -0.03; Al(s) -1.91 0.02 0.08"}}, "run_times": ["a search for a fragment's poses with the learned potential PET-MAD (70 atoms): 101 s on 16 vCPUs (AMD EPYC).", "a search for a step's saddles with the learned potential PET-MAD (70 atoms): 749 s on 16 vCPUs (AMD EPYC).", "rev-vdW-DF2 search for a saddle and its ends in our DFT code, with the learned potential PET-MAD choosing the steps (70 atoms): 882 s on 16 vCPUs (AMD EPYC).", "rev-vdW-DF2 relaxation of a slab in our DFT code (64 atoms): 21 s on 16 vCPUs (AMD EPYC).", "rev-vdW-DF2 single point on a slab in our DFT code, with a search for lower electronic states, 3 runs (64 to 70 atoms): 12 to 465 s each on 16 vCPUs (AMD EPYC, Intel Xeon).", "r²SCAN+rVV10 single point on a slab in our DFT code, with a search for lower electronic states, 2 runs (64 to 70 atoms): 55 to 99 s each on 16 vCPUs (AMD EPYC).", "optB88-vdW single point on a slab in our DFT code, with a search for lower electronic states, 2 runs (64 to 70 atoms): 19 to 85 s each on 16 vCPUs (AMD EPYC, Intel Xeon).", "RPBE single point on a slab in our DFT code, with a search for lower electronic states, 2 runs (64 to 70 atoms): 16 to 20 s each on 16 vCPUs (AMD EPYC).", "searches for saddles and their ends with a learned potential, and not DFT (70 atoms): 25 s on one shared H100.", "rev-vdW-DF2 force constants of an adsorbate by finite differences in our DFT code (70 atoms): 368 s on 16 vCPUs (AMD EPYC)."]}